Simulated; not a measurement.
{"formula": "BaSbTe3", "space_group": "P2_12_12_1", "property": "Mössbauer parameters", "of": {"nucleus": "121Sb"}, "method": {"name": "r²SCAN+rVV10", "program": "dft", "known_error": "In our tests its isomer shifts missed 16 measured ones by 0.5 mm/s on average, and its quadrupole couplings missed 83 measured ones of various elements, three of them Sb's, by 10% in the median."}, "notes": ["The parameters are for atoms at rest. Velocities are for the γ ray of 37.13 keV. The coupling is eQVzz, for the ground level's tabulated quadrupole moment Q of −543 mb (Stone, IAEA, INDC(NDS)-0833, 2021). A site's number counts its element's sites in the structure's order.", "The isomer shift is against InSb, from the density at the nucleus by a straight line that is fitted to the measured shifts of 16 sites. In our tests that line put InSb itself at +0.47 mm/s, and not at zero. How well it ranks similar crystals hasn't been tested.", "Spin–orbit coupling is left out, which can move the gradients at and beside Sb and Te. In our tests it moved some heavy elements' by next to nothing, and Bi's in Bi₂Se₃ by over half.", "Where the asymmetry is near 1, the signs and Vzz's axis say little.", "The remaining notes are on the crystal's structure and ground state.", "Without spin–orbit coupling, a narrow gap in r²SCAN+rVV10 of a compound of Sb, Te, Hg or Tl can be too wide as well as too narrow."], "structure": {"cell": {"a": 4.582, "b": 17.072, "c": 18.172}, "sites": [["Ba", "4a", 0.234, 0.1045, 0.4047], ["Ba", "4a", 0.2397, 0.9591, 0.1671], ["Sb", "4a", 0.219, 0.2828, 0.8007], ["Sb", "4a", 0.2245, 0.3687, 0.0287], ["Te", "4a", 0.1935, 0.7111, 0.807], ["Te", "4a", 0.2066, 0.2364, 0.5595], ["Te", "4a", 0.223, 0.8228, 0.5927], ["Te", "4a", 0.237, 0.898, 0.3682], ["Te", "4a", 0.2369, 0.4342, 0.7319], ["Te", "4a", 0.2462, 0.4741, 0.4743]], "relaxed_in": "r²SCAN+rVV10", "starting_structure": "a measured one from the Crystallography Open Database"}, "values": {"sites": {"Sb1": {"isomer_shift_mm_per_s": -5.66, "quadrupole_coupling_mm_per_s": 2.82, "Vzz_1e21_V_per_m2": -6.43, "asymmetry": 0.62, "Vzz_axis": "at 40° to its shortest bond (to Te)"}, "Sb2": {"isomer_shift_mm_per_s": -5.61, "quadrupole_coupling_mm_per_s": -3.68, "Vzz_1e21_V_per_m2": 8.39, "asymmetry": 0.97, "Vzz_axis": "towards a neighbouring Te"}}, "mean_isomer_shift_mm_per_s": -5.63}, "ground_state": {"method": "r²SCAN+rVV10", "program": "dft", "energy_above_hull_meV_per_atom": 0, "magnetic_order": "none"}, "notes_on_the_results": {"notes": ["By Löwdin's projections, Sb1's valence shell holds 1.90 s and 2.72 p electrons, of which the p orbital along the axis of Vzz holds 0.95 electrons, and the two across it 0.89 each on average; Sb2's valence shell holds 1.90 s and 2.73 p electrons, of which the p orbital along the axis of Vzz holds 0.89 electrons, and the two across it 0.92 each on average. These counts move charge from anions to cations, so they compare only between sites with like neighbours, and to about 0.03 electron. In our tests an imbalance of under 0.2 electron followed the gradient poorly. In a few test crystals an s electron was worth about −19 mm/s of shift, and a p electron +1."]}, "run_times": {"this_property": ["r²SCAN+rVV10 single point with electric field gradients (40 atoms, 28 k-points): 82 s on 16 vCPUs (AMD EPYC).", "r²SCAN+rVV10 single point (40 atoms, 28 k-points): 2.1 min on 16 vCPUs (AMD EPYC).", "Together these used 56 vCPU-minutes."]}}